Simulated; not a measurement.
{"formula": "RbCuTe", "space_group": "P-6m2", "property": "relaxed structure and formation energy", "method": {"name": "r²SCAN+rVV10", "program": "dft"}, "notes": ["A learned potential took the relaxation's first steps, and DFT finished it. No distortion of lower symmetry was looked for, except any that an order of spins or orbitals brings, so the crystal may be unstable against one.", "The values with spin–orbit coupling rest on a further run, with no atom moved. All the others leave it out.", "The hull is built from a list of measured and predicted phases of these elements, in the same method. Most of those were relaxed by a learned potential and then loosely by DFT, which in a few left the potential's cell as it was.", "In our tests the cohesive energies of 22 transition metals missed by 0.4 eV per atom on average, and a compound carries its elements' errors in proportion.", "The formation energy is relative to bcc Rb, fcc Cu and trigonal Te.", "r²SCAN+rVV10 puts Cu's and Ag's filled d levels too high, so such a compound's gap is typically 0.6 to 1.1 eV too narrow, and can close.", "With spin–orbit coupling a gap in r²SCAN+rVV10 is usually too narrow, so it needn't be nearer the real one than the gap without."], "structure": {"cell": {"a": 4.437, "c": 5.321}, "sites": [["Rb", "1a", 0, 0, 0], ["Cu", "1d", "1/3", "2/3", 0.5], ["Te", "1f", "2/3", "1/3", 0.5]], "relaxed_in": "r²SCAN+rVV10", "before_relaxation": {"source": "a calculated one from the Alexandria database", "space_group": "P-6m2", "cell": {"a": 4.501, "c": 5.454}, "sites": [["Rb", "1a", 0, 0, 0], ["Cu", "1d", "1/3", "2/3", 0.5], ["Te", "1f", "2/3", "1/3", 0.5]]}}, "values": {"formation_energy_eV_per_atom": -0.675, "energy_above_hull_meV_per_atom": 14, "cohesive_energy_eV_per_atom": 3.16, "band_gap_eV": 0.89, "gap_is_direct": false, "least_direct_gap_eV": 1.0, "density_g_per_cm3": 5.06, "volume_Å3_per_atom": 30.24, "magnetic_order": "none", "formation_energy_with_spin_orbit_eV_per_atom": -0.668, "band_gap_with_spin_orbit_eV": 0.78, "least_direct_gap_with_spin_orbit_eV": 0.9, "dimensions_of_bonding": 3, "is_polar": false, "nearest_neighbours_Å": {"Cu–Te": 2.56, "Rb–Cu": 3.69}, "neighbours": {"Rb": "6 Cu at 3.69 Å, 6 Te at 3.69 Å and 6 Rb at 4.44 Å [RbTe₆ trigonal prism]", "Cu": "3 Te at 2.56 Å and 6 Rb at 3.69 Å [CuTe₃ trigonal plane]", "Te": "3 Cu at 2.56 Å and 6 Rb at 3.69 Å [TeCu₃Rb₆ tricapped trigonal prism]"}, "lowest_mixture_of_other_formulas": [{"formula": "Rb2Te2", "space_group": "Pbam", "share_of_atoms": 0.667, "formation_energy_eV_per_atom": -1.033, "structure_is_from": "the Materials Project"}, {"formula": "Cu", "share_of_atoms": 0.333}], "energy_above_that_mixture_meV_per_atom": 14}, "notes_on_the_results": {"notes": ["Through its 3 Te, Cu shares corners with 6 Cu (Cu–Te–Cu 120°). That count leaves out Rb.", "Another structure of this formula, one from OQMD in space group C2/m, lies 11 meV per atom below the crystal. That structure has a formation energy of −0.686 eV per atom and 31.4 Å³ per atom, and is listed with 6 atoms in its primitive cell. On its own mesh of k-points, that structure's gap is 0.9 eV in r²SCAN+rVV10 (a full calculation, which looks between those k-points, may find it up to 1 eV narrower, or closed).", "No moments survive from a start with parallel spins.", "The band gap is indirect, from A to Γ. The least direct gap lies at Γ."], "on_the_method": {"known_error": "On compounds with a large volume per atom in our tests, it missed measured formation enthalpies by 0.06 eV per atom and volumes by 1.7% on average. Its competing phases and elements may have used any of our builds. Put on one zero, their energies agreed within 0.13 meV per atom in nine of ten, but about one magnetic run in fifty ended in another state."}}, "run_times": {"relaxation_and_ground_state": ["The learned potential PET-MAD, first guess at the structure, which DFT may not use (3 atoms): 10 s on 4 vCPUs (AMD EPYC).", "r²SCAN+rVV10 single point, 4 runs (3 atoms): from 5 s (180 k-points) to 8 s (800 k-points) on 4 vCPUs (Intel Xeon), summing to 27 s.", "r²SCAN+rVV10 relaxation (3 atoms, 294 k-points, 5 steps): 8 s on 4 vCPUs (Intel Xeon).", "r²SCAN+rVV10 single point with band energies, 2 runs (3 atoms, 294 k-points): 5 s (bands at 6 k-points) and 10 s (bands at 115 k-points) on 4 vCPUs (Intel Xeon).", "r²SCAN+rVV10+SOC single point with band energies (3 atoms, 180 k-points, bands at 9 k-points): 10 s on 4 vCPUs (Intel Xeon).", "r²SCAN+rVV10+SOC single point with band energies (3 atoms, 180 k-points, with a search for the band edges over many further k-points): 6 s on 16 vCPUs (Intel Xeon).", "Together these used 6.3 vCPU-minutes."]}}